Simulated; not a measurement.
{"formula": "CoPSe", "space_group": "Pbca", "property": "band gap under pressure", "method": {"name": "r²SCAN, from cells of slightly less and more volume with the shape and atoms relaxed, at 0 K", "program": "dft", "known_error": "In our tests of r²SCAN on nine mostly stiff crystals without moments, the gap's dE/d ln V was on average 1.0 eV from the measured one and its dE/dP 7 meV per GPa, though a soft crystal's error per GPa can be many times that."}, "caution": "Some of these results are doubtful; see the notes after them.", "structure": {"cell": {"a": 5.577, "b": 5.659, "c": 11.191}, "sites": [["Co", "8c", 0.0135, 0.1787, 0.1198], ["P", "8c", 0.1264, 0.6807, 0.5648], ["Se", "8c", 0.1184, 0.0703, 0.3237]], "relaxed_in": "r²SCAN", "starting_structure": "a calculated one from the Materials Project"}, "values": {"gap_slope_with_pressure_meV_per_GPa": 1.2, "gap_slope_with_log_volume_eV": -0.16, "least_direct_gap_slope_with_log_volume_eV": -0.55, "hydrostatic_bulk_modulus_GPa": 138}, "ground_state": {"method": "r²SCAN", "program": "dft", "energy_above_hull_meV_per_atom": 0, "band_gap_eV": 0.86, "magnetic_order": "none"}, "notes_on_the_results": {"notes": ["With 2% less and more volume (steps of 0.02 in ln V), and the shape and atoms relaxed, the pressure changes by +2.89 and −2.61 GPa, which is a bulk modulus of 138 GPa. Each 1% of volume changes a by 0.30%, b by 0.35% and c by 0.35%.", "The r²SCAN gap changes by +3 meV when squeezed and by −3 meV when stretched, so dE/d ln V is −0.16 eV and dE/dP is 1.2 meV per GPa.", "The least direct gap changes by +11 meV when squeezed and by −11 meV when stretched, so its dE/d ln V is −0.55 eV and its dE/dP is 4.0 meV per GPa.", "A slope of under 1 eV in the volume is within the method's error, so even its sign is unsure.", "The remaining notes are on the crystal's structure and ground state.", "At its size, the gap in r²SCAN is typically 20 to 40% too narrow, by our tests, and can be under half the real one."]}, "run_times": {"this_property": ["r²SCAN relaxation in a fixed cell, 6 runs (24 atoms, 120 k-points): from 18 s (2 steps) to 46 s (4 steps) on 16 vCPUs (AMD EPYC), summing to 3.0 min.", "r²SCAN single point with band energies, 3 runs (24 atoms, 64 k-points): from 13 s (bands at 25 k-points) to 18 s (bands at 31 k-points) on 16 vCPUs (AMD EPYC), summing to 46 s.", "Together these used 60 vCPU-minutes."]}}